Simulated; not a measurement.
{"formula": "FeRhPtCu", "space_group": "F-43m", "property": "relaxed structure and formation energy", "method": {"name": "r²SCAN", "program": "dft", "known_error": "On magnetic metals in our tests, it missed measured formation enthalpies by 0.08 eV per atom and volumes by 2% on average. Its competing phases and elements may have used any of our builds. Put on one zero, their energies agreed within 0.13 meV per atom in nine of ten, but about one magnetic run in fifty ended in another state."}, "notes": ["A learned potential took the relaxation's first steps, and DFT finished it. No distortion of lower symmetry was looked for, except any that an order of spins or orbitals brings, so the crystal may be unstable against one.", "The values with spin–orbit coupling rest on a further run, with no atom moved and the spins started along c. All the others leave it out.", "The hull is built from a list of measured and predicted phases of these elements, in the same method. Most of those were relaxed by a learned potential and then loosely by DFT, which in a few left the potential's cell as it was.", "In our tests the cohesive energies of 22 transition metals missed by 0.4 eV per atom on average, and a compound carries its elements' errors in proportion.", "The states at the Fermi level are averaged over about 0.1 eV.", "Our list of phases has no other structure of this formula, so none was compared.", "r²SCAN puts the magnetic metals Cr, Fe and Co too low in energy beside many of their compounds, so one that has been made can seem unstable, most of all where that element is among its competing phases. In our tests, the formation energies of CoSb, Co₂P, Zr₂Co, HfCo₂, FeGe, FeSi and Cr₃Si lay about 0.1 to 0.2 eV per atom above measured ones, but those of Pt's alloys with Cr or Fe (CrPt₃, FePt, FePt₃ and Fe₃Pt) lay about as far below.", "The magnetic orders were compared without spin–orbit coupling, which is strong on Rh, and can change which is lowest.", "r²SCAN can give a metal moments that are too large, or that the real one lacks, and can choose the wrong order."], "values": {"formation_energy_eV_per_atom": -0.234, "energy_above_hull_meV_per_atom": 8, "cohesive_energy_eV_per_atom": 5.15, "band_gap_eV": 0.0, "states_at_fermi_level_per_eV_per_atom": 0.27, "unenhanced_sommerfeld_coefficient_mJ_per_K2_per_mol_of_atoms": 0.64, "density_g_per_cm3": 13.02, "volume_Å3_per_atom": 13.31, "magnetic_order": "ferromagnetic", "kind_of_order_is_decided_in_this_method": true, "net_moment_μB_per_formula_unit": 4.44, "formation_energy_with_spin_orbit_eV_per_atom": -0.224, "band_gap_with_spin_orbit_eV": 0.0, "states_at_fermi_level_with_spin_orbit_per_eV_per_atom": 0.29, "dimensions_of_bonding": 3, "is_polar": false, "nearest_neighbours_Å": {"Fe–Pt": 2.59, "Fe–Rh": 2.59, "Rh–Cu": 2.59}, "neighbours": {"Fe": "4 Rh at 2.59 Å, 4 Pt at 2.59 Å and 6 Cu at 2.99 Å", "Rh": "4 Fe at 2.59 Å, 4 Cu at 2.59 Å and 6 Pt at 2.99 Å", "Pt": "4 Fe at 2.59 Å, 4 Cu at 2.59 Å and 6 Rh at 2.99 Å", "Cu": "4 Rh at 2.59 Å, 4 Pt at 2.59 Å and 6 Fe at 2.99 Å"}, "lowest_mixture_of_other_formulas": [{"formula": "FePt2Cu", "space_group": "I4/mmm", "share_of_atoms": 0.423, "formation_energy_eV_per_atom": -0.327, "structure_is_from": "OQMD"}, {"formula": "Fe5Rh6Cu", "space_group": "Cmmm", "share_of_atoms": 0.346, "formation_energy_eV_per_atom": -0.228, "structure_is_from": "Alexandria"}, {"formula": "PtCu3", "space_group": "Pm-3m", "share_of_atoms": 0.154, "formation_energy_eV_per_atom": -0.158, "structure_is_from": "the Materials Project"}, {"formula": "Rh", "share_of_atoms": 0.077}], "energy_above_that_mixture_meV_per_atom": 8}, "structure": {"cell": {"a": 5.971}, "sites": [["Fe", "4a", 0, 0, 0], ["Rh", "4c", 0.25, 0.25, 0.25], ["Pt", "4d", 0.75, 0.75, 0.75], ["Cu", "4b", 0.5, 0.5, 0.5]], "relaxed_in": "r²SCAN", "before_relaxation": {"source": "a calculated one from the Alexandria database", "space_group": "F-43m", "cell": {"a": 6.031}, "sites": [["Fe", "4a", 0, 0, 0], ["Rh", "4c", 0.25, 0.25, 0.25], ["Pt", "4d", 0.75, 0.75, 0.75], ["Cu", "4b", 0.5, 0.5, 0.5]]}}, "notes_on_the_results": {"notes": ["The formation energy is relative to ferromagnetic bcc Fe, fcc Rh, fcc Pt and fcc Cu.", "Its electrons could fill whole bands, but these overlap the next by at least 1.46 eV."]}, "run_times": {"relaxation_and_ground_state": ["The learned potential PET-OMat, first guess at the structure, which DFT may not use (4 atoms): 9 s on 4 vCPUs (AMD EPYC).", "r²SCAN single point, 9 runs: from 6 s (4 atoms, 6×6×6 k-mesh, spin-polarised) to 39 s (8 atoms, 810 k-points, spin-polarised) on 4 vCPUs (AMD EPYC), summing to 2.4 min.", "r²SCAN single point, 2 runs (16 atoms, 256 k-points, spin-polarised, light settings): 15 to 19 s each on 16 vCPUs.", "r²SCAN relaxation (4 atoms, 9×9×9 k-mesh, spin-polarised, 4 steps): 12 s on 4 vCPUs (AMD EPYC).", "r²SCAN relaxation, 3 runs (spin-polarised): from 11 s (8 atoms, 392 k-points, 5 steps) to 24 s (8 atoms, 810 k-points, 7 steps) on 16 vCPUs, summing to 48 s.", "r²SCAN single point with band energies (4 atoms, 16×16×16 k-mesh, bands at 145 k-points, spin-polarised): 23 s on 4 vCPUs (AMD EPYC).", "r²SCAN single point with density of states (4 atoms, 14×14×14 k-mesh, spin-polarised): 19 s on 4 vCPUs (AMD EPYC).", "r²SCAN+SOC single point with density of states (4 atoms, 14×14×14 k-mesh): 36 s on 16 vCPUs (AMD EPYC).", "Together these used 45 vCPU-minutes."]}}